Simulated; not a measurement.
{"material": "Ccce AuSn₄(010) on Pm-3m TiRu(100)", "family": "joints between two conductors", "design": {"substrate": "TiRu", "film": "AuSn4", "fit": 1}, "method": "One abrupt interface between two stoichiometric slabs in vacuum, at 0 K, with the film strained to the substrate. Indices are on the axes of each space group's standard setting. Each crystal was relaxed beforehand in r²SCAN+rVV10 in VASP. The learned potential PET-MAD ranked its faces and endings, and with D3 chose the arrangement, and but for magnetic metals and some other magnets set the film's thinning and inner displacements and each slab's far face, which DFT holds as they are. r²SCAN+rVV10 in our DFT code (PAW, 480 eV, dipole correction) relaxed up to 6 Å on each side of the interface, and the same atoms of each slab alone, for up to three pairs of endings. The values are those of the pair with the highest work of separation less the cost of its two cuts, which is the potential's less what the bare slabs gain in DFT.", "check_against_measurements": {"summary": "The works were compared with published values for 30 pairs. The 6 pairs of solid elements, whose values rest on estimated surface energies, were 0.27 J/m² off (root mean square), but the 24 of a metal on a carbide, nitride or boride, mostly measured as liquid drops and then raised by 28% (the median by which the solid metals' calculated surface energies exceed their liquids' measured surface tensions), were 1.3 J/m² too high on average, and their differences hardly beat predicting none (1.15 against 1.26 J/m²). The work functions of 41 faces, nearly all of elements, were 0.31 eV off, and 0.11 eV too low on average. Works between other compounds, and the distance, are unchecked. About a fifth of the library was added after this comparison: most of its magnets, ordered alloys and semimetals, every crystal of over 24 atoms, and those with Pr, Nd or a noble gas.", "properties": {"work of separation": {"bar": "missed, with an error in a change of 1.18 J/m², against a bar of 0.45 and 1.44 for predicting no change", "least_change_taken_as_resolved": "1.45 J/m²"}, "contact potential": {"bar": "missed, with an error in a change of 0.41 eV, against a bar of 0.30 and 0.82 for predicting no change", "least_change_taken_as_resolved": "0.45 eV"}}}, "warnings": ["Nothing tests how far the two crystals would react in time, or whether this interface could be grown. Other faces, endings or oxygen contents can give very different values."], "caution": "Some of these results are doubtful; see the notes after them.", "substrate": {"formula": "TiRu", "space_group": "Pm-3m", "lattice_lengths_A": [3.064, 3.064, 3.064], "face": "(100)", "cells_in_the_ending": 1, "outer_planes_before_relaxing": "Ru, Ti at 1.5 Å", "on_the_relaxed_bare_face": "each element's outermost atom lies at a depth of 0.0 Å for Ru and 1.3 Å for Ti", "bare_work_function_eV": 3.95}, "film": {"formula": "AuSn4", "space_group": "Ccce", "lattice_lengths_A": [6.533, 11.803, 6.516], "face": "(010)", "cells_in_the_ending": 1, "outer_planes_before_relaxing": "Au, Sn₄ at 1.5 Å (the cut goes through a plane of Au₂, and leaves it partly filled, with Au)", "on_the_relaxed_bare_face": "each element's outermost atom lies at a depth of 0.0 Å for Au and 0.4 Å for Sn", "note": "The lattice lengths are the unstrained crystal's, and the bare levels the strained film's.", "bare_work_function_eV": 4.32}, "fit": "2 cells of AuSn₄(010) on 9 of TiRu(100), with [10-1] along [010], in 84.5 Å² and 112 atoms; the film is strained by −0.3% and −0.5% in the plane and +0.8% along its normal", "values": {"work_of_separation_J_per_m2": 3.44, "shortest_distance_across_A": 2.71, "contact_potential_eV": 0.37}, "standard_errors": {}, "definitions": {"work_of_separation_J_per_m2": "The energy to part the interface into two relaxed slabs, with the film still strained.", "shortest_distance_across_A": "The shortest distance between an atom of the substrate and one of the film.", "contact_potential_eV": "The film's work function less the substrate's, on the bare faces that join."}, "search": ["the learned potential PET-MAD, with D3's dispersion, relaxed 32 placings of 2 pairs of endings, and has a work of separation of 3.74 J/m² for this one", "TiRu ends, before relaxing and in one cell of its face, in Ru, Ti at 1.5 Å", "AuSn₄ ends, before relaxing and in one cell of its face, in Au, Sn₄ at 1.5 Å (the cut goes through a plane of Au₂, and leaves it partly filled, with Au)"], "other_endings": ["in the same DFT with TiRu ending in Ti, Ru at 1.5 Å, which ranks 0.45 J/m² behind: contact potential +0.27 eV and work of separation 3.02 J/m², with a bare work function of 4.06 eV for TiRu and Au–Ti nearest across (its joined cell's furthest atom, of Sn, moved 3.56 Å; less sure, for a rearranged joined cell and a slab that may have changed form)"], "bonding": "shortest distance across 2.71 Å (Sn–Ru, the film's atom first); contacts within 1.17 times their covalent radii and 0.7 Å of both atoms' shortest: Sn–Ru 33.1 per nm² at 2.71–2.90 Å, Au–Ru 9.5 per nm² at 2.85–3.01 Å, Sn–Ti 8.3 per nm² at 3.12–3.23 Å, Au–Ti 2.4 per nm² at 3.35–3.36 Å", "structure": {"cell_A": [[9.191, 0.0, 0.0], [0.0, 9.191, 0.0], [0.0, 0.0, 35.84]], "symbols": "Ti Ru Ti Ru Ti Ru Ti Ru Ti Ru Ti Ru Ti Ru Ti Ru Ti Ru Ti Ru Ti Ru Ti Ru Ti Ru Ti Ru Ti Ru Ti Ru Ti Ru Ti Ru Ti Ru Ti Ru Ti Ru Ti Ru Ti Ru Ti Ru Ti Ru Ti Ru Ti Ru Ti Ru Ti Ru Ti Ru Ti Ru Ti Ru Ti Ru Ti Ru Ti Ru Ti Ru Au Sn Sn Sn Sn Sn Sn Sn Sn Au Au Sn Sn Sn Sn Sn Sn Sn Sn Au Au Sn Sn Sn Sn Sn Sn Sn Sn Au Au Sn Sn Sn Sn Sn Sn Sn Sn Au", "substrate_atoms": 72, "positions_from_the_learned_potential_A": [[0.0, 0.0, 6.93], [1.53, 1.53, 8.34], [0.0, 9.19, 9.93], [1.53, 1.53, 11.43], [0.0, 0.0, 12.99], [1.53, 1.53, 14.48], [9.19, 0.01, 16.07], [1.53, 1.53, 17.46], [0.0, 3.07, 6.93], [1.53, 4.59, 8.34], [0.0, 3.06, 9.93], [1.53, 4.59, 11.43], [0.0, 3.06, 12.99], [1.53, 4.6, 14.48], [9.19, 3.07, 16.06], [1.53, 4.63, 17.46], [0.0, 6.13, 6.93], [1.53, 7.66, 8.34], [0.0, 6.13, 9.93], [1.53, 7.66, 11.43], [9.19, 6.13, 12.99], [1.53, 7.66, 14.49], [0.01, 6.13, 16.08], [1.54, 7.65, 17.52], [3.07, 0.0, 6.93], [4.6, 1.53, 8.34], [3.06, 9.19, 9.93], [4.6, 1.53, 11.43], [3.06, 0.0, 12.99], [4.6, 1.53, 14.48], [3.07, 9.19, 16.07], [4.62, 1.52, 17.46], [3.07, 3.07, 6.93], [4.6, 4.59, 8.34], [3.06, 3.06, 9.93], [4.6, 4.59, 11.43], [3.06, 3.06, 12.99], [4.6, 4.6, 14.47], [3.07, 3.07, 16.09], [4.59, 4.61, 17.41], [3.07, 6.13, 6.93], [4.6, 7.66, 8.34], [3.06, 6.13, 9.93], [4.6, 7.66, 11.43], [3.06, 6.13, 12.98], [4.59, 7.66, 14.48], [3.06, 6.13, 16.06], [4.57, 7.66, 17.46], [6.13, 0.0, 6.93], [7.66, 1.53, 8.34], [6.13, 9.19, 9.93], [7.66, 1.53, 11.43], [6.13, 9.19, 12.99], [7.66, 1.54, 14.49], [6.12, 0.01, 16.06], [7.64, 1.56, 17.53], [6.13, 3.07, 6.93], [7.66, 4.59, 8.34], [6.13, 3.06, 9.93], [7.66, 4.59, 11.43], [6.13, 3.07, 12.98], [7.66, 4.6, 14.48], [6.12, 3.07, 16.06], [7.66, 4.61, 17.47], [6.13, 6.13, 6.93], [7.66, 7.66, 8.34], [6.13, 6.13, 9.93], [7.66, 7.66, 11.43], [6.13, 6.13, 12.99], [7.66, 7.66, 14.48], [6.12, 6.13, 16.09], [7.66, 7.67, 17.47], [2.99, 6.23, 28.91], [2.97, 8.81, 28.45], [3.01, 3.64, 28.44], [0.99, 1.65, 28.5], [4.98, 1.61, 28.49], [2.99, 7.76, 25.64], [2.98, 4.72, 25.64], [1.47, 1.64, 25.6], [4.51, 1.65, 25.6], [5.28, 3.94, 24.08], [0.69, 3.94, 24.07], [0.01, 0.68, 21.91], [6.38, 0.5, 21.95], [3.05, 8.98, 22.35], [4.38, 2.61, 21.88], [0.05, 3.1, 19.15], [6.04, 3.21, 19.25], [3.07, 0.08, 19.25], [1.52, 3.14, 21.66], [3.12, 3.05, 19.32], [7.58, 1.63, 28.91], [7.56, 4.21, 28.45], [7.6, 8.24, 28.44], [5.58, 6.24, 28.5], [0.39, 6.21, 28.49], [7.58, 3.16, 25.64], [7.58, 0.12, 25.64], [6.06, 6.24, 25.6], [9.1, 6.24, 25.6], [0.69, 8.54, 24.08], [5.28, 8.54, 24.07], [6.0, 6.34, 22.22], [2.94, 5.98, 22.17], [7.53, 3.54, 22.38], [9.09, 6.37, 22.32], [3.15, 6.03, 19.24], [0.02, 9.18, 19.17], [9.08, 6.14, 19.27], [6.1, 9.06, 19.19], [6.1, 6.12, 19.39]], "relaxed_positions_A": [[0.0, 0.0, 6.93], [1.53, 1.53, 8.34], [0.0, 9.19, 9.93], [1.53, 1.53, 11.43], [0.0, 0.0, 12.98], [1.54, 1.53, 14.46], [9.2, 0.01, 16.05], [1.55, 1.53, 17.45], [0.0, 3.07, 6.93], [1.53, 4.59, 8.34], [0.0, 3.06, 9.93], [1.53, 4.59, 11.43], [0.0, 3.06, 12.97], [1.54, 4.6, 14.46], [9.2, 3.07, 16.03], [1.56, 4.62, 17.45], [0.0, 6.13, 6.93], [1.53, 7.66, 8.34], [0.0, 6.13, 9.93], [1.53, 7.66, 11.43], [9.19, 6.13, 12.97], [1.54, 7.66, 14.47], [0.02, 6.13, 16.04], [1.56, 7.64, 17.51], [3.07, 0.0, 6.93], [4.6, 1.53, 8.34], [3.06, 9.19, 9.93], [4.6, 1.53, 11.43], [3.06, 0.0, 12.97], [4.6, 1.53, 14.46], [3.08, 9.19, 16.04], [4.62, 1.52, 17.44], [3.07, 3.07, 6.93], [4.6, 4.59, 8.34], [3.06, 3.06, 9.93], [4.6, 4.59, 11.43], [3.06, 3.06, 12.97], [4.6, 4.6, 14.45], [3.07, 3.07, 16.05], [4.59, 4.6, 17.4], [3.07, 6.13, 6.93], [4.6, 7.66, 8.34], [3.06, 6.13, 9.93], [4.6, 7.66, 11.43], [3.07, 6.13, 12.96], [4.6, 7.66, 14.46], [3.07, 6.13, 16.01], [4.57, 7.66, 17.45], [6.13, 0.0, 6.93], [7.66, 1.53, 8.34], [6.13, 9.19, 9.93], [7.66, 1.53, 11.43], [6.13, 9.19, 12.97], [7.66, 1.54, 14.48], [6.13, 0.01, 16.04], [7.64, 1.57, 17.55], [6.13, 3.07, 6.93], [7.66, 4.59, 8.34], [6.13, 3.06, 9.93], [7.66, 4.59, 11.43], [6.13, 3.06, 12.97], [7.66, 4.6, 14.46], [6.13, 3.07, 16.02], [7.67, 4.6, 17.44], [6.13, 6.13, 6.93], [7.66, 7.66, 8.34], [6.13, 6.13, 9.93], [7.66, 7.66, 11.43], [6.13, 6.13, 12.98], [7.66, 7.66, 14.47], [6.12, 6.13, 16.05], [7.67, 7.68, 17.46], [2.82, 6.34, 29.0], [2.8, 8.92, 28.53], [2.84, 3.75, 28.52], [0.82, 1.76, 28.58], [4.82, 1.72, 28.57], [2.83, 7.87, 25.72], [2.82, 4.83, 25.72], [1.3, 1.75, 25.69], [4.35, 1.76, 25.68], [5.12, 4.05, 24.16], [0.53, 4.05, 24.15], [-0.05, 0.7, 21.93], [6.34, 0.47, 21.99], [2.88, 8.72, 22.45], [4.18, 2.39, 22.13], [0.09, 3.12, 19.15], [6.05, 3.22, 19.23], [3.06, 0.08, 19.26], [1.36, 3.17, 21.72], [3.17, 3.01, 19.4], [7.42, 1.74, 29.0], [7.4, 4.32, 28.53], [7.44, 8.35, 28.52], [5.42, 6.35, 28.58], [0.23, 6.32, 28.57], [7.42, 3.27, 25.72], [7.41, 0.23, 25.72], [5.9, 6.35, 25.69], [8.94, 6.35, 25.68], [0.53, 8.64, 24.16], [5.12, 8.65, 24.15], [6.06, 6.46, 22.25], [3.14, 5.76, 22.13], [7.34, 3.61, 22.45], [9.19, 6.37, 22.42], [3.16, 6.03, 19.21], [0.03, 9.18, 19.18], [9.08, 6.14, 19.27], [6.1, 9.06, 19.2], [6.14, 6.11, 19.4]], "largest_force_eV_per_A": 0.068}, "notes_on_the_results": {"warnings": ["The joined cell has rearranged, moving an atom of Sn in AuSn₄ by 2.3 Å, and another search could end elsewhere.", "In the joined cell, through much of the slab of AuSn₄, some distances between neighbours have changed by about 0.6 Å beyond any strain, so it may no longer have the structure that is named."]}, "run_times": ["structure search with the learned potential PET-MAD and D3 (112 atoms): 226 s on 16 vCPUs (AMD EPYC).", "r²SCAN+rVV10 relaxation of a slab in our DFT code, 5 runs (40 to 112 atoms): 37 to 389 s each on 16 vCPUs (AMD EPYC, Intel Xeon).", "r²SCAN+rVV10 single point of a slab in our DFT code, 5 runs (40 to 112 atoms): 46 to 339 s each on 16 vCPUs (AMD EPYC, Intel Xeon)."]}